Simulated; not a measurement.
{"formula": "Ca4Bi6O13", "space_group": "Amm2", "property": "shifts of the vibrations at Γ with pressure", "method": {"name": "harmonic modes at Γ, from force constants by perturbation theory in r²SCAN, in cells with 2% less and more volume, with the shape and atoms relaxed", "program": "The DFT code, with our own scripts for the modes and their slopes", "known_error": "In our tests on 14 insulators without moments, half of 62 measured slopes, all under 10 cm⁻¹ per GPa, were met within 0.4, and nine in ten within 1.1."}, "notes": ["A Grüneisen parameter is −d ln ν/d ln V, and a slope is that times the frequency over the bulk modulus, both at zero pressure and 0 K.", "Under 50 cm⁻¹ neither a Grüneisen parameter nor a slope counts as a value, since a small error in the forces can change them much.", "In our tests, two codes' Grüneisen parameters differed by up to 0.15 for lines above 170 cm⁻¹, and mostly by up to 0.4 for those from 90 to 150, and none under 90 was compared. For a line near 90 cm⁻¹ that pressure softens fast, they were −5.9 and −4.4.", "Polar modes are taken at their transverse frequencies.", "The vibrations are calculated without spin–orbit coupling, which can shift them with such heavy atoms.", "The remaining notes are on the crystal's structure and ground state.", "With spin–orbit coupling a gap in r²SCAN is usually too narrow, so it needn't be nearer the real one than the gap without."], "values": {"highest_mode_slope_cm-1_per_GPa": 3.8, "highest_mode_gruneisen_parameter": 0.36, "least_gruneisen_parameter_of_modes_from_50_cm-1": -0.5, "modes": [{"frequency_cm-1": 44, "symmetry": "A2", "allowed_in": "Raman", "gruneisen_parameter": null, "slope_cm-1_per_GPa": null, "kinetic_energy_and_motion": "Bi 97%"}, {"frequency_cm-1": 47, "symmetry": "B1", "allowed_in": "Raman and infrared", "gruneisen_parameter": null, "slope_cm-1_per_GPa": null, "kinetic_energy_and_motion": "Bi 95%"}, {"frequency_cm-1": 55, "symmetry": "B2", "allowed_in": "Raman and infrared", "gruneisen_parameter": 4.9, "slope_cm-1_per_GPa": 4.3, "kinetic_energy_and_motion": "Bi 63%, O 36%"}, {"frequency_cm-1": 58, "symmetry": "B1", "allowed_in": "Raman and infrared", "gruneisen_parameter": 2.5, "slope_cm-1_per_GPa": 2.4, "kinetic_energy_and_motion": "Bi 79%, O 18%"}, {"frequency_cm-1": 61, "symmetry": "A2", "allowed_in": "Raman", "gruneisen_parameter": 0.3, "slope_cm-1_per_GPa": 0.3, "kinetic_energy_and_motion": "Bi 88%"}, {"frequency_cm-1": 66, "symmetry": "A1", "allowed_in": "Raman and infrared", "gruneisen_parameter": 3.0, "slope_cm-1_per_GPa": 3.1, "kinetic_energy_and_motion": "Bi 88%"}, {"frequency_cm-1": 75, "symmetry": "B2", "allowed_in": "Raman and infrared", "gruneisen_parameter": 1.7, "slope_cm-1_per_GPa": 2.0, "kinetic_energy_and_motion": "Bi 87%"}, {"frequency_cm-1": 85, "symmetry": "A1", "allowed_in": "Raman and infrared", "gruneisen_parameter": 1.7, "slope_cm-1_per_GPa": 2.3, "kinetic_energy_and_motion": "Bi 70%, O 27%"}, {"frequency_cm-1": 94, "symmetry": "B2", "allowed_in": "Raman and infrared", "gruneisen_parameter": 1.2, "slope_cm-1_per_GPa": 1.7, "kinetic_energy_and_motion": "Bi 59%, O 41%"}, {"frequency_cm-1": 97, "symmetry": "A1", "allowed_in": "Raman and infrared", "gruneisen_parameter": 1.3, "slope_cm-1_per_GPa": 2.1, "kinetic_energy_and_motion": "Bi 88%"}, {"frequency_cm-1": 100, "symmetry": "B2", "allowed_in": "Raman and infrared", "gruneisen_parameter": -0.5, "slope_cm-1_per_GPa": -0.9, "kinetic_energy_and_motion": "Bi 71%, O 29%"}, {"frequency_cm-1": 109, "symmetry": "A2", "allowed_in": "Raman", "gruneisen_parameter": 0.5, "slope_cm-1_per_GPa": 0.8, "kinetic_energy_and_motion": "Bi 78%"}, {"frequency_cm-1": 111, "symmetry": "A1", "allowed_in": "Raman and infrared", "gruneisen_parameter": 1.8, "slope_cm-1_per_GPa": 3.2, "kinetic_energy_and_motion": "Bi 81%"}, {"frequency_cm-1": 113, "symmetry": "A1", "allowed_in": "Raman and infrared", "gruneisen_parameter": 1.8, "slope_cm-1_per_GPa": 3.3, "kinetic_energy_and_motion": "Bi 59%, O 39%"}, {"frequency_cm-1": 113, "symmetry": "B2", "allowed_in": "Raman and infrared", "gruneisen_parameter": 0.3, "slope_cm-1_per_GPa": 0.6, "kinetic_energy_and_motion": "Bi 95%"}, {"frequency_cm-1": 120, "symmetry": "B1", "allowed_in": "Raman and infrared", "gruneisen_parameter": 1.1, "slope_cm-1_per_GPa": 2.2, "kinetic_energy_and_motion": "Ca 56%, Bi 28%, O 16%"}, {"frequency_cm-1": 126, "symmetry": "A2", "allowed_in": "Raman", "gruneisen_parameter": 2.5, "slope_cm-1_per_GPa": 5.0, "kinetic_energy_and_motion": "Ca 96%"}, {"frequency_cm-1": 140, "symmetry": "B1", "allowed_in": "Raman and infrared", "gruneisen_parameter": 1.1, "slope_cm-1_per_GPa": 2.5, "kinetic_energy_and_motion": "Bi 60%, Ca 27%"}, {"frequency_cm-1": 156, "symmetry": "B1", "allowed_in": "Raman and infrared", "gruneisen_parameter": 1.1, "slope_cm-1_per_GPa": 2.8, "kinetic_energy_and_motion": "Ca 53%, Bi 38%"}, {"frequency_cm-1": 168, "symmetry": "A2", "allowed_in": "Raman", "gruneisen_parameter": 1.4, "slope_cm-1_per_GPa": 3.8, "kinetic_energy_and_motion": "O 87%"}, {"frequency_cm-1": 173, "symmetry": "A1", "allowed_in": "Raman and infrared", "gruneisen_parameter": 0.5, "slope_cm-1_per_GPa": 1.4, "kinetic_energy_and_motion": "Ca 56%, Bi 29%, O 16%"}, {"frequency_cm-1": 195, "symmetry": "B1", "allowed_in": "Raman and infrared", "gruneisen_parameter": 0.95, "slope_cm-1_per_GPa": 3.0, "kinetic_energy_and_motion": "O 50%, Ca 45%"}, {"frequency_cm-1": 195, "symmetry": "B2", "allowed_in": "Raman and infrared", "gruneisen_parameter": -0.07, "slope_cm-1_per_GPa": -0.2, "kinetic_energy_and_motion": "O 94%"}, {"frequency_cm-1": 204, "symmetry": "A1", "allowed_in": "Raman and infrared", "gruneisen_parameter": 0.77, "slope_cm-1_per_GPa": 2.5, "kinetic_energy_and_motion": "Bi 50%, O 41%"}, {"frequency_cm-1": 205, "symmetry": "B2", "allowed_in": "Raman and infrared", "gruneisen_parameter": 1.68, "slope_cm-1_per_GPa": 5.5, "kinetic_energy_and_motion": "Ca 96%"}, {"frequency_cm-1": 206, "symmetry": "B1", "allowed_in": "Raman and infrared", "gruneisen_parameter": 0.81, "slope_cm-1_per_GPa": 2.6, "kinetic_energy_and_motion": "O 73%, Ca 26%"}, {"frequency_cm-1": 208, "symmetry": "A2", "allowed_in": "Raman", "gruneisen_parameter": 1.43, "slope_cm-1_per_GPa": 4.8, "kinetic_energy_and_motion": "O 70%, Ca 18%"}, {"frequency_cm-1": 213, "symmetry": "A1", "allowed_in": "Raman and infrared", "gruneisen_parameter": 2.13, "slope_cm-1_per_GPa": 7.3, "kinetic_energy_and_motion": "O 45%, Ca 44%"}, {"frequency_cm-1": 218, "symmetry": "B1", "allowed_in": "Raman and infrared", "gruneisen_parameter": 1.44, "slope_cm-1_per_GPa": 5.0, "kinetic_energy_and_motion": "Ca 64%, O 34%"}, {"frequency_cm-1": 235, "symmetry": "B2", "allowed_in": "Raman and infrared", "gruneisen_parameter": 0.71, "slope_cm-1_per_GPa": 2.7, "kinetic_energy_and_motion": "O 60%, Ca 27%"}, {"frequency_cm-1": 236, "symmetry": "A1", "allowed_in": "Raman and infrared", "gruneisen_parameter": 0.79, "slope_cm-1_per_GPa": 3.0, "kinetic_energy_and_motion": "Ca 58%, O 40%"}, {"frequency_cm-1": 243, "symmetry": "B2", "allowed_in": "Raman and infrared", "gruneisen_parameter": 0.97, "slope_cm-1_per_GPa": 3.8, "kinetic_energy_and_motion": "O 75%, Ca 18%"}, {"frequency_cm-1": 248, "symmetry": "A1", "allowed_in": "Raman and infrared", "gruneisen_parameter": 1.21, "slope_cm-1_per_GPa": 4.8, "kinetic_energy_and_motion": "Ca 71%, O 19%"}, {"frequency_cm-1": 249, "symmetry": "A2", "allowed_in": "Raman", "gruneisen_parameter": 1.74, "slope_cm-1_per_GPa": 6.9, "kinetic_energy_and_motion": "Ca 66%, O 29%"}, {"frequency_cm-1": 273, "symmetry": "A2", "allowed_in": "Raman", "gruneisen_parameter": 0.4, "slope_cm-1_per_GPa": 1.7, "kinetic_energy_and_motion": "Ca 56%, O 44%"}, {"frequency_cm-1": 274, "symmetry": "B2", "allowed_in": "Raman and infrared", "gruneisen_parameter": 1.35, "slope_cm-1_per_GPa": 5.9, "kinetic_energy_and_motion": "O 56%, Ca 39%"}, {"frequency_cm-1": 274, "symmetry": "A1", "allowed_in": "Raman and infrared", "gruneisen_parameter": 0.86, "slope_cm-1_per_GPa": 3.8, "kinetic_energy_and_motion": "O 77%"}, {"frequency_cm-1": 282, "symmetry": "A2", "allowed_in": "Raman", "gruneisen_parameter": 1.64, "slope_cm-1_per_GPa": 7.4, "kinetic_energy_and_motion": "O 70%, Ca 28%"}, {"frequency_cm-1": 294, "symmetry": "B1", "allowed_in": "Raman and infrared", "gruneisen_parameter": 1.56, "slope_cm-1_per_GPa": 7.3, "kinetic_energy_and_motion": "O 92%"}, {"frequency_cm-1": 295, "symmetry": "A1", "allowed_in": "Raman and infrared", "gruneisen_parameter": 0.88, "slope_cm-1_per_GPa": 4.2, "kinetic_energy_and_motion": "O 95%"}, {"frequency_cm-1": 304, "symmetry": "A1", "allowed_in": "Raman and infrared", "gruneisen_parameter": 0.81, "slope_cm-1_per_GPa": 4.0, "kinetic_energy_and_motion": "O 91%"}, {"frequency_cm-1": 305, "symmetry": "B2", "allowed_in": "Raman and infrared", "gruneisen_parameter": 1.31, "slope_cm-1_per_GPa": 6.4, "kinetic_energy_and_motion": "Ca 90%"}, {"frequency_cm-1": 306, "symmetry": "A2", "allowed_in": "Raman", "gruneisen_parameter": 1.36, "slope_cm-1_per_GPa": 6.7, "kinetic_energy_and_motion": "O 98%"}, {"frequency_cm-1": 315, "symmetry": "A2", "allowed_in": "Raman", "gruneisen_parameter": 0.97, "slope_cm-1_per_GPa": 4.9, "kinetic_energy_and_motion": "O 89%"}, {"frequency_cm-1": 320, "symmetry": "B1", "allowed_in": "Raman and infrared", "gruneisen_parameter": 1.6, "slope_cm-1_per_GPa": 8.2, "kinetic_energy_and_motion": "O 94%"}, {"frequency_cm-1": 333, "symmetry": "B2", "allowed_in": "Raman and infrared", "gruneisen_parameter": 0.96, "slope_cm-1_per_GPa": 5.1, "kinetic_energy_and_motion": "O 94%"}, {"frequency_cm-1": 333, "symmetry": "A1", "allowed_in": "Raman and infrared", "gruneisen_parameter": 1.04, "slope_cm-1_per_GPa": 5.5, "kinetic_energy_and_motion": "O 94%"}, {"frequency_cm-1": 347, "symmetry": "A2", "allowed_in": "Raman", "gruneisen_parameter": 0.7, "slope_cm-1_per_GPa": 3.9, "kinetic_energy_and_motion": "O 98%; stretches Bi–O"}, {"frequency_cm-1": 347, "symmetry": "B1", "allowed_in": "Raman and infrared", "gruneisen_parameter": 1.08, "slope_cm-1_per_GPa": 6.0, "kinetic_energy_and_motion": "O 99%; stretches Bi–O"}, {"frequency_cm-1": 354, "symmetry": "B2", "allowed_in": "Raman and infrared", "gruneisen_parameter": 0.98, "slope_cm-1_per_GPa": 5.6, "kinetic_energy_and_motion": "O 93%"}, {"frequency_cm-1": 374, "symmetry": "B1", "allowed_in": "Raman and infrared", "gruneisen_parameter": 0.65, "slope_cm-1_per_GPa": 3.9, "kinetic_energy_and_motion": "O 98%"}, {"frequency_cm-1": 396, "symmetry": "B2", "allowed_in": "Raman and infrared", "gruneisen_parameter": 0.5, "slope_cm-1_per_GPa": 3.2, "kinetic_energy_and_motion": "O 98%; stretches Bi–O"}, {"frequency_cm-1": 398, "symmetry": "A2", "allowed_in": "Raman", "gruneisen_parameter": 0.51, "slope_cm-1_per_GPa": 3.3, "kinetic_energy_and_motion": "O 99%; stretches Bi–O"}, {"frequency_cm-1": 425, "symmetry": "A1", "allowed_in": "Raman and infrared", "gruneisen_parameter": 0.88, "slope_cm-1_per_GPa": 6.0, "kinetic_energy_and_motion": "O 96%; stretches Bi–O"}, {"frequency_cm-1": 441, "symmetry": "B2", "allowed_in": "Raman and infrared", "gruneisen_parameter": 0.59, "slope_cm-1_per_GPa": 4.2, "kinetic_energy_and_motion": "O 98%; stretches Bi–O"}, {"frequency_cm-1": 442, "symmetry": "B1", "allowed_in": "Raman and infrared", "gruneisen_parameter": 0.64, "slope_cm-1_per_GPa": 4.5, "kinetic_energy_and_motion": "O 96%; stretches Bi–O"}, {"frequency_cm-1": 462, "symmetry": "A1", "allowed_in": "Raman and infrared", "gruneisen_parameter": 0.3, "slope_cm-1_per_GPa": 2.2, "kinetic_energy_and_motion": "O 93%; stretches Bi–O"}, {"frequency_cm-1": 508, "symmetry": "A2", "allowed_in": "Raman", "gruneisen_parameter": 0.59, "slope_cm-1_per_GPa": 4.8, "kinetic_energy_and_motion": "O 94%; stretches Bi–O"}, {"frequency_cm-1": 529, "symmetry": "B2", "allowed_in": "Raman and infrared", "gruneisen_parameter": 0.32, "slope_cm-1_per_GPa": 2.7, "kinetic_energy_and_motion": "O 95%; stretches Bi–O"}, {"frequency_cm-1": 540, "symmetry": "B1", "allowed_in": "Raman and infrared", "gruneisen_parameter": 0.65, "slope_cm-1_per_GPa": 5.6, "kinetic_energy_and_motion": "O 95%; stretches Bi–O"}, {"frequency_cm-1": 549, "symmetry": "A1", "allowed_in": "Raman and infrared", "gruneisen_parameter": 0.07, "slope_cm-1_per_GPa": 0.7, "kinetic_energy_and_motion": "O 94%; stretches Bi–O"}, {"frequency_cm-1": 556, "symmetry": "B2", "allowed_in": "Raman and infrared", "gruneisen_parameter": 0.01, "slope_cm-1_per_GPa": 0.1, "kinetic_energy_and_motion": "O 96%; stretches Bi–O"}, {"frequency_cm-1": 583, "symmetry": "A1", "allowed_in": "Raman and infrared", "gruneisen_parameter": 0.31, "slope_cm-1_per_GPa": 2.9, "kinetic_energy_and_motion": "O 95%; stretches Bi–O"}, {"frequency_cm-1": 588, "symmetry": "A1", "allowed_in": "Raman and infrared", "gruneisen_parameter": 0.19, "slope_cm-1_per_GPa": 1.8, "kinetic_energy_and_motion": "O 95%; stretches Bi–O"}, {"frequency_cm-1": 588, "symmetry": "B2", "allowed_in": "Raman and infrared", "gruneisen_parameter": 0.1, "slope_cm-1_per_GPa": 0.9, "kinetic_energy_and_motion": "O 94%; stretches Bi–O"}, {"frequency_cm-1": 669, "symmetry": "B1", "allowed_in": "Raman and infrared", "gruneisen_parameter": 0.36, "slope_cm-1_per_GPa": 3.8, "kinetic_energy_and_motion": "O 96%; stretches Bi–O"}], "bulk_modulus_GPa": 63, "percent_change_of_axes_for_1_percent_of_volume": {"a": 0.23, "b": 0.52, "c": 0.25}}, "structure": {"cell": {"a": 7.229, "b": 17.473, "c": 5.935}, "sites": [["Ca", "8f", 0.2469, 0.2147, 0], ["Bi", "4c", 0.2723, 0, 0.0707], ["Bi", "4d", 0, 0.1118, 0.5495], ["Bi", "4e", 0.5, 0.1136, 0.558], ["O", "2a", 0, 0, 0.168], ["O", "4d", 0, 0.217, 0.7156], ["O", "4e", 0.5, 0.2203, 0.706], ["O", "8f", 0.2433, 0.1536, 0.3559], ["O", "8f", 0.267, 0.0895, 0.8401]], "relaxed_in": "r²SCAN", "starting_structure": "a calculated one from the Materials Project"}, "ground_state": {"method": "r²SCAN", "program": "dft", "energy_above_hull_meV_per_atom": 4, "magnetic_order": "none"}, "notes_on_the_results": {"notes": ["A separate calculation of its harmonic spectrum, by frozen waves, found no imaginary mode at its own wavevectors.", "The remaining notes are on the crystal's structure and ground state.", "The crystal's relaxation began in space group Pm with 23 atoms in the primitive cell, and ended within 0.03 Å of the higher symmetry of space group Amm2.", "Without spin–orbit coupling, a wide gap in r²SCAN of an oxide of Bi is typically within about 10% of the measured edge of absorption."]}, "run_times": {"this_property": ["r²SCAN relaxation in a fixed cell, 7 runs (23 atoms, 120 k-points): from 31 s (3 steps) to 2.2 min (6 steps) on 16 vCPUs (AMD EPYC), summing to 8.1 min.", "r²SCAN DFPT Γ-point phonons with their ground state, 3 runs (23 atoms, 54 k-points): 70 s to 3.2 min each on 16 vCPUs, summing to 5.5 min.", "Together these used 3.6 vCPU-hours."]}}